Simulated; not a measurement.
{"formula": "SiAs", "space_group": "R-3m", "property": "band gap", "method": {"name": "HSE06, without phonons or spin–orbit coupling, but for the values that name the coupling", "program": "dft", "known_error": "In our tests on 150 semiconductors to which it gave 1 to 4 eV, HSE06 missed the measured gap by 0.3 eV on average, and was up to about 1 eV too narrow in ionic ones."}, "notes": ["Coordinates of k are in the reciprocal axes of the conventional cell."], "structure": {"cell": {"a": 3.675, "c": 23.364}, "sites": [["Si", "6c", 0, 0, 0.0497], ["As", "6c", 0, 0, 0.2378]], "relaxed_in": "r²SCAN+rVV10", "starting_structure": "a calculated one from the Alexandria database"}, "values": {"band_gap_eV": 1.07, "gap_type": "indirect", "valence_top_at": "zone-boundary point k = (0, 0, 1.5)", "conduction_bottom_at": "zone-boundary point k = (0.5, 0, 0.5)", "least_direct_gap_eV": 2.15, "least_direct_gap_at": "zone-boundary point k = (0, 0, 1.5)", "band_gap_with_spin_orbit_eV": 1.06}, "measured": ["Measured on SiAs (C2/m): band gap 1.45 eV (powder, diffuse reflectance)."], "ground_state": {"method": "r²SCAN+rVV10", "program": "dft", "energy_above_hull_meV_per_atom": 15, "band_gap_eV": 0.73, "magnetic_order": "none"}, "notes_on_the_results": {"notes": ["The gap with spin–orbit coupling is HSE06's, less the 0.01 eV that the coupling takes from the gap in r²SCAN on this structure.", "The remaining notes are on the crystal's structure and ground state.", "The crystal's relaxation began in space group C2/m with 4 atoms in the primitive cell, and ended within 0.03 Å of the higher symmetry of space group R-3m.", "The crystal lies 15 meV per atom above another structure of this formula, one built by analogy with a form of SiP, in space group Cmc2_1."]}, "run_times": {"this_property": ["HSE06 single point with band energies (4 atoms, 200 k-points, bands at 4 k-points): 13 s on 16 vCPUs (AMD EPYC).", "r²SCAN single point, 2 runs (4 atoms): 4 s (100 k-points) and 5 s (400 k-points) on 4 vCPUs (AMD EPYC).", "r²SCAN single point with band energies, 3 runs (4 atoms, 338 k-points): from 5 s (bands at 41 k-points) to 8 s (bands at 156 k-points) on 4 vCPUs (AMD EPYC), summing to 18 s.", "r²SCAN+SOC single point with band energies (4 atoms, 200 k-points, with a search for the band edges over many further k-points): 6 s on 16 vCPUs (AMD EPYC).", "Together these used 6.9 vCPU-minutes.", "Of these, the runs added for a study of the band edges with spin–orbit coupling (methods run: r²SCAN, r²SCAN+SOC) used 3.4 vCPU-minutes.", "A calculation may also rest on runs that weren't added for it."]}}